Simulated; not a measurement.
{"material": "amorphous B₀.₆Y₀.₄O₁.₂₉N₀.₁₄ on Si₃Ge", "family": "amorphous insulators on silicon, germanium and other cubic channels", "design": {"channel": "Si3Ge", "host": "B", "guest": "Y", "share": 0.4, "nitrogen": 0.1}, "what": "one cell of amorphous B₀.₆Y₀.₄O₁.₂₉N₀.₁₄", "formula": "Y19B28N7O60", "method": "Quenched from the melt with the learned potential PET-MAD, which also gave the vibrations, and relaxed with its cell in r²SCAN (our DFT code). The gap with vibrations is from one snapshot, so its difference from the gap at rest is noisy. A gap is at Γ. It passes over one filled level for every 20 anions, and up to as many empty ones that are spread over fewer than ten atoms. The optical permittivity is from r²SCAN in VASP.", "check_against_measurements": {"summary": "This method failed its check, against internal photoemission from one group on 12 channels and photoemission from seven groups on silicon. Between channels, a change in the insulator's conduction edge over the channel's valence edge was 0.68 eV off (root mean square), where 0.5 was allowed and predicting no change gives 0.70. A change of insulator was 0.69 eV off for electrons, against 0.64, and 0.87 for holes, against 0.92. Without silica, both were about twice as far off as predicting no change. Against internal photoemission, the conduction edges of insulators other than silica lay 0.5 eV too low on silicon, on average, and 0.5 eV too high on germanium. Barriers for holes were 0.7 eV too high on average, and Al₂O₃'s and HfO₂'s on silicon 0.9 to 2.3 eV too high. Nine of the alloy channels weren't compared, SiGe among them. The channel's gap, which the barrier for electrons subtracts, is unchecked, as are the density, the permittivity and the bonds.", "properties": {}}, "caveats": ["By our own rule, a cell is partly crystallised if its cations' strongest Bragg peak is over half a perfect crystal's. Glassy ones have 0.15 to 0.4 of it, and some lie between.", "The hybrid's gaps of these glasses can miss those of real films by about 2 eV either way. Silica's is 9.9 eV against a measured 8.9 (Afanas'ev and Stesmans, 2000)."], "quench_ps": 13.8, "partly_crystallised": false, "density_g_cm3": 3.529, "optical_permittivity_zz": 3.058, "gap_ev": {"r2scan": 4.527, "hse06": 5.501, "dielectric_dependent_pbe0": 6.919, "dielectric_dependent_pbe0_with_vibrations": 7.002}, "cations": {"B": {"anions_around": 3.036, "median_bond_angstrom": 1.388}, "Y": {"anions_around": 7.053, "median_bond_angstrom": 2.346}}, "largest_force_left_ev_angstrom": 0.04, "structure_from_learned_potential": {"lattice_angstrom": [[11.334, 0.0, 0.0], [0.0, 11.334, 0.0], [0.0, 0.0, 11.334]], "sites_fractional": [["B", 0.5277, 0.3363, 0.4862], ["O", 0.2968, 0.8786, 0.321], ["O", 0.6573, 0.665, 0.4289], ["O", 0.4289, 0.3208, 0.8962], ["O", 0.1095, 0.8209, 0.2538], ["O", 0.8031, 0.4746, 0.4766], ["B", 0.1958, 0.1337, 0.5187], ["B", 0.0847, 0.7668, 0.7193], ["O", 0.4918, 0.8745, 0.9231], ["Y", 0.8126, 0.1551, 0.6294], ["O", 0.2283, 0.4804, 0.8029], ["O", 0.4084, 0.7611, 0.4493], ["Y", 0.9111, 0.7392, 0.1949], ["Y", 0.4441, 0.1095, 0.5706], ["Y", 0.2322, 0.3116, 0.952], ["O", 0.9334, 0.9228, 0.2585], ["O", 0.4941, 0.1663, 0.2117], ["Y", 0.9503, 0.612, 0.9022], ["O", 0.5976, 0.5355, 0.7228], ["O", 0.6932, 0.0455, 0.2096], ["B", 0.7631, 0.043, 0.9622], ["B", 0.454, 0.8262, 0.6933], ["O", 0.2925, 0.4393, 0.097], ["O", 0.2811, 0.8683, 0.9115], ["B", 0.2254, 0.4239, 0.1984], ["B", 0.3218, 0.6724, 0.4404], ["O", 0.2336, 0.1034, 0.6275], ["N", 0.3824, 0.9844, 0.0734], ["O", 0.8816, 0.9295, 0.591], ["O", 0.2798, 0.1781, 0.4419], ["O", 0.6435, 0.0642, 0.6073], ["O", 0.9997, 0.5876, 0.0897], ["Y", 0.6032, 0.926, 0.0893], ["O", 0.9651, 0.0668, 0.7226], ["B", 0.1411, 0.4676, 0.7263], ["Y", 0.53, 0.6218, 0.5704], ["O", 0.053, 0.4175, 0.9807], ["O", 0.2744, 0.399, 0.303], ["O", 0.1056, 0.7153, 0.8225], ["B", 0.0497, 0.4777, 0.0871], ["B", 0.8596, 0.2165, 0.3422], ["O", 0.7576, 0.8522, 0.4404], ["Y", 0.6089, 0.3472, 0.7686], ["O", 0.9258, 0.3641, 0.6007], ["N", 0.341, 0.1227, 0.9015], ["O", 0.3803, 0.7295, 0.6944], ["B", 0.3989, 0.8739, 0.3979], ["B", 0.8127, 0.3902, 0.5627], ["O", 0.1076, 0.1914, 0.8742], ["O", 0.7935, 0.2962, 0.2835], ["B", 0.2115, 0.7943, 0.3117], ["B", 0.0517, 0.1203, 0.3617], ["B", 0.5287, 0.2544, 0.2843], ["Y", 0.7009, 0.2164, 0.1183], ["O", 0.6037, 0.58, 0.1774], ["B", 0.7482, 0.4266, 0.9806], ["N", 0.4643, 0.975, 0.4076], ["O", 0.5478, 0.4519, 0.4558], ["Y", 0.5942, 0.9903, 0.79], ["B", 0.8603, 0.8452, 0.5054], ["B", 0.7035, 0.7554, 0.3683], ["O", 0.8492, 0.1118, 0.0097], ["B", 0.6486, 0.6909, 0.1575], ["O", 0.4543, 0.6033, 0.9387], ["O", 0.0792, 0.1288, 0.4805], ["O", 0.4214, 0.9417, 0.6874], ["O", 0.5665, 0.3541, 0.2205], ["O", 0.6439, 0.7352, 0.0461], ["O", 0.5034, 0.1721, 0.7683], ["N", 0.9934, 0.5541, 0.5108], ["N", 0.5401, 0.2356, 0.4098], ["O", 0.0569, 0.8866, 0.7163], ["O", 0.0219, 0.5016, 0.7325], ["O", 0.6349, 0.3804, 0.9723], ["O", 0.0973, 0.7077, 0.6148], ["O", 0.2254, 0.6886, 0.3671], ["B", 0.0474, 0.9312, 0.2678], ["O", 0.7734, 0.5277, 0.9207], ["Y", 0.1886, 0.0355, 0.8045], ["Y", 0.2937, 0.3866, 0.4842], ["Y", 0.3341, 0.0733, 0.2607], ["O", 0.1409, 0.4146, 0.6117], ["O", 0.8262, 0.3606, 0.0426], ["Y", 0.3011, 0.6714, 0.855], ["Y", 0.6867, 0.4743, 0.3181], ["O", 0.2725, 0.1728, 0.0989], ["O", 0.9027, 0.7863, 0.0062], ["O", 0.8771, 0.5802, 0.3195], ["O", 0.1043, 0.434, 0.1872], ["O", 0.6445, 0.0888, 0.9709], ["O", 0.4559, 0.3198, 0.5869], ["O", 0.7776, 0.244, 0.798], ["B", 0.4266, 0.2036, 0.8583], ["B", 0.0121, 0.4586, 0.6048], ["O", 0.5746, 0.7975, 0.6997], ["O", 0.8197, 0.7425, 0.8234], ["Y", 0.6574, 0.0401, 0.3925], ["N", 0.7052, 0.769, 0.2433], ["B", 0.9665, 0.9599, 0.6757], ["O", 0.8176, 0.1513, 0.4347], ["B", 0.3338, 0.0949, 0.0276], ["B", 0.831, 0.8245, 0.9148], ["Y", 0.482, 0.4624, 0.0625], ["B", 0.3819, 0.9082, 0.9674], ["N", 0.7587, 0.9283, 0.9125], ["O", 0.3406, 0.5746, 0.5021], ["O", 0.9408, 0.7587, 0.4805], ["O", 0.1133, 0.0314, 0.2988], ["B", 0.0132, 0.6751, 0.535], ["Y", 0.6266, 0.6721, 0.8581], ["O", 0.7177, 0.3303, 0.5951], ["Y", 0.9306, 0.2531, 0.9103], ["B", 0.8975, 0.5394, 0.4275], ["O", 0.9752, 0.1908, 0.3057]]}, "structure_after_r2scan": {"lattice_angstrom": [[11.512, 0.301, 0.057], [0.301, 11.009, -0.252], [0.057, -0.252, 11.336]], "sites_fractional": [["B", 0.52, 0.3357, 0.4761], ["O", 0.3075, 0.8729, 0.3057], ["O", 0.655, 0.6647, 0.444], ["O", 0.4309, 0.3296, 0.9084], ["O", 0.1227, 0.8175, 0.2387], ["O", 0.8023, 0.4712, 0.4771], ["B", 0.1942, 0.1364, 0.5162], ["B", 0.0852, 0.7615, 0.7301], ["O", 0.4976, 0.876, 0.9197], ["Y", 0.8045, 0.1481, 0.6256], ["O", 0.2251, 0.4672, 0.7957], ["O", 0.4074, 0.7624, 0.4502], ["Y", 0.8952, 0.7462, 0.1949], ["Y", 0.4447, 0.1136, 0.5607], ["Y", 0.2308, 0.3165, 0.9513], ["O", 0.9434, 0.9236, 0.2663], ["O", 0.4984, 0.151, 0.1983], ["Y", 0.9492, 0.6037, 0.9063], ["O", 0.5891, 0.5408, 0.7346], ["O", 0.7066, 0.0497, 0.2041], ["B", 0.7582, 0.0392, 0.9503], ["B", 0.4464, 0.8286, 0.6967], ["O", 0.2863, 0.465, 0.0892], ["O", 0.2901, 0.8625, 0.9072], ["B", 0.2281, 0.4356, 0.1909], ["B", 0.3232, 0.6753, 0.4416], ["O", 0.2389, 0.1062, 0.6203], ["N", 0.3759, 0.9843, 0.0716], ["O", 0.8856, 0.9307, 0.6049], ["O", 0.2694, 0.183, 0.435], ["O", 0.6376, 0.0608, 0.5995], ["O", 0.9887, 0.5871, 0.0992], ["Y", 0.5824, 0.9562, 0.0946], ["O", 0.9605, 0.0787, 0.73], ["B", 0.1367, 0.4543, 0.7224], ["Y", 0.5262, 0.6186, 0.578], ["O", 0.0514, 0.4172, 0.9786], ["O", 0.2848, 0.409, 0.2905], ["O", 0.1038, 0.7133, 0.8344], ["B", 0.0464, 0.476, 0.0894], ["B", 0.8562, 0.2139, 0.3444], ["O", 0.7687, 0.8432, 0.4576], ["Y", 0.6112, 0.3524, 0.778], ["O", 0.9213, 0.3561, 0.6013], ["N", 0.358, 0.1233, 0.9021], ["O", 0.3768, 0.7312, 0.6994], ["B", 0.4035, 0.8705, 0.3882], ["B", 0.8099, 0.3882, 0.5638], ["O", 0.122, 0.1798, 0.8753], ["O", 0.792, 0.2974, 0.2855], ["B", 0.2209, 0.7925, 0.3014], ["B", 0.0529, 0.1201, 0.3642], ["B", 0.53, 0.2436, 0.2744], ["Y", 0.7154, 0.2218, 0.1135], ["O", 0.597, 0.5912, 0.1865], ["B", 0.7515, 0.4285, 0.9828], ["N", 0.4678, 0.972, 0.3953], ["O", 0.5515, 0.4499, 0.453], ["Y", 0.5881, 0.9948, 0.7838], ["B", 0.8721, 0.8419, 0.5165], ["B", 0.7046, 0.7521, 0.3871], ["O", 0.8482, 0.1008, 0.9963], ["B", 0.6388, 0.7058, 0.1738], ["O", 0.4545, 0.6106, 0.9468], ["O", 0.0796, 0.1243, 0.4826], ["O", 0.4097, 0.9486, 0.691], ["O", 0.5668, 0.3468, 0.2181], ["O", 0.6335, 0.7553, 0.066], ["O", 0.5002, 0.1849, 0.7597], ["N", 0.9886, 0.5464, 0.5156], ["N", 0.5333, 0.2279, 0.3994], ["O", 0.0623, 0.8883, 0.7236], ["O", 0.0189, 0.491, 0.7351], ["O", 0.6398, 0.3852, 0.9811], ["O", 0.0999, 0.6917, 0.6268], ["O", 0.2303, 0.691, 0.366], ["B", 0.0567, 0.9282, 0.263], ["O", 0.7696, 0.5333, 0.9289], ["Y", 0.2192, 0.0251, 0.7938], ["Y", 0.2833, 0.3922, 0.4732], ["Y", 0.3323, 0.0786, 0.2586], ["O", 0.1352, 0.3993, 0.6064], ["O", 0.8345, 0.3566, 0.0343], ["Y", 0.301, 0.6595, 0.8548], ["Y", 0.6844, 0.478, 0.3203], ["O", 0.2783, 0.1883, 0.0996], ["O", 0.8885, 0.7868, 0.0035], ["O", 0.8711, 0.5867, 0.329], ["O", 0.1083, 0.4294, 0.1833], ["O", 0.6428, 0.0953, 0.9675], ["O", 0.4428, 0.3272, 0.5723], ["O", 0.7737, 0.24, 0.7982], ["B", 0.4311, 0.212, 0.8596], ["B", 0.0062, 0.4482, 0.6054], ["O", 0.5661, 0.7989, 0.6979], ["O", 0.8237, 0.7269, 0.8146], ["Y", 0.6644, 0.0233, 0.3829], ["N", 0.6974, 0.7777, 0.2653], ["B", 0.9705, 0.9648, 0.6873], ["O", 0.8131, 0.1442, 0.4296], ["B", 0.3376, 0.1019, 0.0272], ["B", 0.8279, 0.8186, 0.9023], ["Y", 0.4792, 0.4692, 0.0707], ["B", 0.3861, 0.9041, 0.9646], ["N", 0.7547, 0.9253, 0.8896], ["O", 0.3386, 0.5781, 0.506], ["O", 0.9622, 0.7619, 0.4849], ["O", 0.1181, 0.0321, 0.2928], ["B", 0.0201, 0.6672, 0.5413], ["Y", 0.6217, 0.6851, 0.8706], ["O", 0.7159, 0.334, 0.5988], ["Y", 0.9371, 0.2309, 0.8958], ["B", 0.8932, 0.5384, 0.4328], ["O", 0.9741, 0.195, 0.3149]]}, "run_times": ["r²SCAN and HSE06 on the channel's crystal in our DFT code (8 atoms): 120 s on 16 vCPUs (Intel Xeon).", "melt, quench and vibrations of the glass with PET-MAD, 6 runs (114 atoms): 2,441 to 2,933 s each on 4 vCPUs (AMD EPYC).", "r²SCAN relaxation of the glass in our DFT code, 6 runs (114 atoms): 241 to 974 s each on 16 vCPUs (AMD EPYC, Intel Xeon).", "levels of the glass in our DFT code, once with HSE06 and twice with dielectric-dependent PBE0, 6 runs (114 atoms): 187 to 387 s each on 16 vCPUs (AMD EPYC, Intel Xeon).", "melt and quench of the insulator on the channel with PET-MAD, 10 runs (237 atoms): 617 to 4,186 s each on 16 vCPUs (AMD EPYC, Intel Xeon).", "r²SCAN relaxation of the stack in our DFT code, 10 runs (237 atoms): 182 to 443 s each on 16 vCPUs (AMD EPYC, Intel Xeon)."]}